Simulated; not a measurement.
{"formula": "ZrNiIrAl", "space_group": "F-43m", "property": "orbital make-up of the electronic states", "method": {"name": "r²SCAN, with Löwdin's projections of the states", "program": "our DFT code", "known_error": "In our tests on 61 crystals, our DFT code and VASP agreed within 0.05 eV on a centre and 1 point on a share nine times in ten, but another choice of orbitals often changes a share by 10 to 60% of itself, and typically moves a centre by 0.1 eV, or by 0.3 for an early metal's d and 0.7 for a metal's p."}, "notes": ["Our DFT code projects the states on free atoms' orbitals, made orthogonal by Löwdin's method, and our own script averages over energy, so counts and shares are approximate.", "A shell's centre is the mean energy of the middle 80% of its filled states, over all its element's atoms, and its marks are the means around their 10% and 90% points. Its count includes its share of the bonds, so a formally empty shell has one too.", "Energies are from the valence-band top, and states are counted down to −12 eV, or −17 for Zr 4d and Al 3p. A shell may have gaps between its marks, so its centre is a mean and needn't be a level. Weight in a distant band can pull a mark far out, and the centre too.", "The shares of the highest filled and the lowest empty state are means over any states that are degenerate with them. Those within 0.3 eV can differ, since a flatter band nearby can outweigh that state.", "The rest of the states lies in shells that aren't named, such as most elements' outer s, or in no orbital, as between the atoms. Most metals' empty p shells aren't projected on, so their neighbours' counts and shares take in part of that weight.", "These states are calculated without spin–orbit coupling, which would split Ir 5d, and could mix or swap the make-up of the band edges.", "The remaining notes are on the crystal's structure and ground state.", "The ground state's two gaps alone don't show whether spin–orbit coupling has inverted the bands.", "r²SCAN can choose the wrong magnetic order, or give one to a crystal that really has none."], "caution": "The crystal's structure or ground state is in some doubt; see the notes after the results.", "values": {"filled_shells": {"Zr 4d": {"electrons_per_atom": 3.1, "centre_eV": -3.2, "lower_mark_eV": -5.8, "upper_mark_eV": -0.7}, "Ni 3d": {"electrons_per_atom": 8.8, "centre_eV": -2.41, "lower_mark_eV": -3.9, "upper_mark_eV": -1.1}, "Ir 5d": {"electrons_per_atom": 8.0, "centre_eV": -3.34, "lower_mark_eV": -5.1, "upper_mark_eV": -1.6}, "Al 3p": {"electrons_per_atom": 2.4, "centre_eV": -3.65, "lower_mark_eV": -6.1, "upper_mark_eV": -0.7}}, "shares_within_0.3_eV_of_the_valence_band_top_percent": {"Zr 4d": 27, "Ni 3d": 22, "Al 3p": 21, "Ir 5d": 21, "the rest": 9}, "shares_within_0.3_eV_of_the_conduction_band_bottom_percent": {"Ni 3d": 41, "Ir 5d": 21, "Zr 4d": 18, "Al 3p": 11, "the rest": 10}, "shares_of_the_highest_filled_state_percent": {"Zr 4d": 54, "Ni 3d": 20, "Ir 5d": 10, "Al 3p": 9, "the rest": 8}, "shares_of_the_lowest_empty_state_percent": {"Ni 3d": 60, "Zr 4d": 15, "Ir 5d": 14, "Al 3p": 2, "the rest": 9}}, "structure": {"cell": {"a": 6.232}, "sites": [["Zr", "4a", 0, 0, 0], ["Ni", "4c", 0.25, 0.25, 0.25], ["Ir", "4d", 0.75, 0.75, 0.75], ["Al", "4b", 0.5, 0.5, 0.5]], "relaxed_in": "r²SCAN", "starting_structure": "a calculated one from the Alexandria database"}, "ground_state": {"method": "r²SCAN", "program": "our DFT code", "energy_above_hull_meV_per_atom": 21, "magnetic_order": "antiferromagnetic"}, "notes_on_the_results": {"notes": ["The remaining notes are on the crystal's structure and ground state.", "Calculated moments can open a gap as narrow as this crystal's in one that is really a metal, as r²SCAN's do in TaSe₂, though a real gap may also be wider."]}, "run_times": {"this_property": ["Our DFT code, r²SCAN single point with density of states, 2 runs (8 atoms, 8×8×8 k-mesh, 15×15×15 k-mesh for the density of states, spin-polarised): 42 to 44 s each on 16 vCPUs (AMD EPYC)."]}}